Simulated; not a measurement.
{"formula": "Si2ON2", "space_group": "Cmc2_1", "property": "point defect", "of": {"defect": "Si on N's site"}, "method": {"name": "HSE06 supercell at one k-point, with the atoms relaxed from where r²SCAN left them after a search in PBEsol, and corrected for its size, with r²SCAN's changes of energy in a larger supercell of 160 atoms", "program": "VASP 6.6.1, with our DFT code for the band gap and the permittivities, and pydefect 0.10.1 for the correction", "known_error": "This sort of defect wasn't checked systematically, but donors' levels deeper than 0.1 eV were 0.3 eV from measured ones on average, and anion vacancies' 0.5 eV; those tests had no larger supercell and no relaxation in the hybrid."}, "notes": ["Charges from +3 to −1 were calculated, in a supercell of 80 atoms whose images lie 10.5 Å apart. There, at one mean-value k-point, away from Γ, VASP relaxed 37 defect structures with PBEsol, and then, with r²SCAN, the best at each charge that the defect held. A relaxation stops, often at its first step in the second functional, once it is predicted to gain under 4 meV more in the first or 8 meV in the second, and that gain is counted. One that runs out of steps may have up to 50 meV left. The size correction (after Kumagai and Oba) uses a static permittivity of 5.3 to 6.4 by axis.", "The remaining notes are on the crystal's structure and ground state.", "The gap in r²SCAN is typically 20 to 30% too narrow, by our tests."], "caution": "Some of these results are doubtful; see the notes after them.", "structure": {"cell": {"a": 8.885, "b": 5.501, "c": 4.856}, "sites": [["Si", "8b", 0.1768, 0.1506, 0], ["O", "4a", 0, 0.2108, 0.0513], ["N", "8b", 0.2183, 0.1241, 0.6552]], "relaxed_in": "r²SCAN", "starting_structure": "a measured one from the Crystallography Open Database"}, "values": {"host_band_gap_eV": 6.59, "stable_charges": [3, 1, 0, -1], "further_charges_may_be_stable": true, "transition_levels": [{"charges": "+3/+1", "above_valence_band_eV": 1.07, "below_conduction_band_eV": 5.51}, {"charges": "+1/0", "above_valence_band_eV": 1.69, "below_conduction_band_eV": 4.9}, {"charges": "0/-1", "above_valence_band_eV": 3.06, "below_conduction_band_eV": 3.53}], "capture_of_a_carrier": {"charge_before": 0, "captures": "electron", "zero_phonon_line_eV": 3.53, "relaxation_energy_eV": 1.0, "mean_phonon_energy_meV": 74, "huang_rhys_factor": 13.5, "classical_barrier_to_nonradiative_capture_eV": 1.61, "emission_peak_if_radiative_eV": 2.53, "emission_width_at_300_K_eV": 0.68}}, "ground_state": {"method": "r²SCAN", "program": "our DFT code", "energy_above_hull_meV_per_atom": 0, "magnetic_order": "none"}, "notes_on_the_results": {"notes": ["VASP then relaxed the perfect cell and five of the defect's structures in HSE06, on the same lattice. The perfect cell's atoms moved by up to 0.03 Å, which gained 0.02 eV, and the defect's structures were given the same moves beforehand. The valence-band top is the perfect cell's highest level, moved by r²SCAN's step from its k-point to the true top. The gap of 6.59 eV is HSE06's by our DFT code on r²SCAN's structure, less the 0.02 eV by which relaxing narrowed it at the cell's k-point.", "With r²SCAN, VASP also relaxed the states that are stable or nearly so in a larger supercell, of 160 atoms whose images lie 13.2 Å apart, and corrected them likewise. That changed their energies by −0.08 eV at +3, +0.06 eV at +2, +0.08 eV at +1, −0.07 eV at 0 and −0.03 eV at −1. HSE06 wasn't run in that cell, and its energies at those charges are given the same changes. A still larger cell might move a level by up to as much again, either way.", "As the Fermi level rises through the gap, the defect's charge goes from +3 to +1, then 0, then −1. (+3/+1) lies 1.07 eV above the valence-band top and 5.51 eV below the conduction-band bottom. It takes more than one electron at once, but there the charge +2 lies 0.06 eV higher, so near that a negative U isn't shown. (+1/0) lies 1.69 eV above the valence-band top and 4.90 eV below the conduction-band bottom. (0/−1) lies 3.06 eV above the valence-band top and 3.53 eV below the conduction-band bottom.", "Counting from the valence-band top, the study from r²SCAN's energies, in HSE06's gap of 6.61 eV on r²SCAN's structure, has (+3/+1) at 1.11 eV; (+1/0) at 1.66 eV; (0/−1) at 3.16 eV.", "At a charge of −1, it has 3 Si at 2.17 to 2.22 Å, where N had 3 Si at 1.72 Å, and lies 1.3 Å off the site. At a charge of 0, with one unpaired electron and 65% of the atoms' spin on one Si, it has 3 Si at 2.19 to 2.22 Å, where N had 3 Si at 1.72 Å, and lies 1.0 Å off the site. At a charge of +1, it has 1 O at 1.83 Å, where N had 3 Si at 1.72 Å, and lies 1.5 Å off the site. At a charge of +3, it has 2 O at 1.96 to 2.25 Å and 1 N at 2.10 Å, where N had 3 Si at 1.72 Å, and lies 2.8 Å off the site.", "The defect's own relaxation in HSE06 gained 0.02 eV at +3, 0.02 eV at +2, 0.02 eV at +1, 0.01 eV at 0 and 0.02 eV at −1.", "At a charge of 0 the defect can capture an electron from the conduction-band bottom, which frees 3.53 eV. The atoms then move, by 2.5 amu^½ Å in mass-weighted distance, and give 1.00 eV to phonons, so the emission peaks at 2.53 eV. Of that relaxation, 0.31 eV is the correction for the cell's size, mostly for the ions' polarisation beyond it. The motion and its forces are only those within the cell. By the forces that set off that motion, the phonons' mean energy is 74 meV, and so the Huang–Rhys factor is 13. That makes the band 0.64 eV wide at half its height in the cold, and 0.68 eV at 300 K. The two states' parabolas cross 1.6 eV up, which is the classical barrier to capture without light. Any error in HSE06's gap passes into these energies. Stiff modes rule the phonons' mean energy, so the Huang–Rhys factor is a lower bound. In our one test, HSE06 put the emission of C in GaN 0.6 eV too low.", "No charge more positive than +3 was calculated, though it may reach one, so a level may be missing. At a charge of +3 it has moved so far that it is really an interstitial beside a vacancy. Only the nearest neighbours are listed, so longer bonds may be left out.", "HSE06 often makes so wide a gap too narrow, by a few tenths of an eV or, in the widest, by over 2 eV, so levels may lie further from one edge or both than is given, and one just inside the true gap may be missed."]}, "run_times": {"this_property": ["Our DFT code, r²SCAN single point (10 atoms, 72 k-points): 4 s on 4 vCPUs (AMD EPYC).", "Our DFT code, HSE06 single point with band energies (10 atoms, 60 k-points, bands at 2 k-points): 28 s on 16 vCPUs (AMD EPYC).", "Our DFT code, r²SCAN single point with band energies (10 atoms, 180 k-points, bands at 4 k-points): 5 s on 4 vCPUs (AMD EPYC).", "Our DFT code, r²SCAN DFPT Γ-point phonons, permittivity and Born charges with their ground state (10 atoms, 72 k-points, further k-points of its own for the field's response): 14 s on 16 vCPUs (AMD EPYC).", "pydefect, finite-size charge corrections, 47 runs: 2 to 3 s each on 4 vCPUs, summing to 96 s.", "Its runs, timed or not, include those on the perfect crystal, and the semilocal search for the defect's structures."]}}